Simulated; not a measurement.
{"formula": "Fr2NpO2Br4", "space_group": "P2_1/c", "property": "magnetic ground state among collinear orders", "method": {"name": "r²SCAN+rVV10", "program": "dft", "known_error": "On compounds of Ce, Yb and the actinides in our tests, it told rightly whether a magnet has a net moment or is an antiferromagnet in 29 of 41, and gave moments to 30 of 43 that have no magnetic order."}, "notes": ["The moments are spins alone, and a site's is that within a sphere whose radius is about 0.4 of its atom's shortest bond.", "The values with spin–orbit coupling rest on a further run, with no atom moved and the spins started along c. All the others leave it out. A small change in an actinide's spin doesn't show that the coupling matters little.", "Nearly all the compounds of Fr from which the hull is built are copies of like elements' compounds, so a missing competing phase is likelier than usual.", "A partly filled 5f shell has several states in r²SCAN, and a calculation can end in one that is up to 0.1 eV per atom above the lowest, with another gap and another ranking of the magnetic orders.", "The moments on neptunium are the spins alone, without the orbital moment, which opposes the spin and is usually as large or larger. The real moments on neptunium, and their order, may be quite different, or they may vanish.", "r²SCAN puts the filled 5f levels of neptunium too high and the empty ones too low, so the real gap may be much wider than r²SCAN's, as it was by 1.5 to 2 eV in our tests of three dioxides.", "With spin–orbit coupling a gap in r²SCAN+rVV10 is usually too narrow, so it needn't be nearer the real one than the gap without."], "caution": "Some of these results are doubtful; see the notes after them.", "structure": {"cell": {"a": 6.491, "b": 9.702, "c": 9.958, "beta": 104.33}, "sites": [["Fr", "4e", 0.3271, 0.1153, 0.6627], ["Np", "2a", 0, 0, 0], ["O", "4e", 0.2061, 0.1006, 0.9645], ["Br", "4e", 0.1521, 0.0592, 0.2828], ["Br", "4e", 0.2558, 0.7362, 0.5256]], "relaxed_in": "r²SCAN+rVV10", "starting_structure": "a guess, made by putting other elements into another crystal's structure, with its cell estimated from like compounds, by learned potentials and a fit to DFT's volumes"}, "values": {"magnetic_order": "antiferromagnetic", "kind_of_order_is_decided_in_this_method": false, "net_moment_μB_per_formula_unit": 0.0, "site_moments_μB": {"Np": [0.84, -0.84], "O": [0.04, -0.04]}, "with_spin_orbit": {"sizes_of_spin_moments_μB": {"Np": 0.76}}, "without_it_on_the_same_k_points": {"sizes_of_spin_moments_μB": {"Np": 0.84}}, "list_of_orders": [{"order": "the ground state's order (spins opposed in none of the Np–Np pairs at 6.49 Å and all at 6.95 Å)", "energy_meV_per_magnetic_atom": -0.1}, {"order": "spins opposed in all of the Np–Np pairs at 6.49 Å and all at 6.95 Å", "energy_meV_per_magnetic_atom": -0.1}, {"order": "spins opposed in none of the Np–Np pairs at 6.49 Å and half at 6.95 Å", "energy_meV_per_magnetic_atom": -0.1}, {"order": "spins opposed in all of the Np–Np pairs at 6.49 Å and half at 6.95 Å", "energy_meV_per_magnetic_atom": -0.1}, {"order": "parallel spins", "energy_meV_per_magnetic_atom": 0}]}, "ground_state": {"method": "r²SCAN+rVV10", "program": "dft", "energy_above_hull_meV_per_atom": 0}, "notes_on_the_results": {"notes": ["By their coarse meshes of k-points, the list's energies can be several meV off.", "The lowest orders that were compared lie within 1 meV per magnetic atom of each other, so in this method the crystal would order only below about 10 K, if at all, unless other pairs of spins couple more strongly.", "The magnetic order is undecided, since the lowest states are too close to rank with confidence. One of them has a net moment of 1.0 μB per formula unit, and the values are for another. Spins are parallel out to 6.49 Å, and opposed in all of the Np–Np pairs at 6.95 Å and in all at 8.63 Å. The spins form alternating (010) layers, 4.9 Å apart. With its spins parallel, the net moment is 1.00 μB per formula unit, which counts the spin outside the spheres too.", "This is the lowest state found from seven collinear starts. The list's distances and energies, per Np, are from rougher runs with fewer k-points, on the structure relaxed from parallel spins. With the full k-points, and relaxed only where that promised a gain, this state lies 0.1 meV per Np below parallel spins. Relaxing this order promised next to no gain, so its structure is the one to which the parallel start relaxed. The list leaves out further states, from −0.1 up."]}}